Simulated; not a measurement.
{"formula": "Y4SnSbN", "space_group": "Cmcm", "property": "Bader charges", "method": {"name": "r²SCAN+rVV10, with Bader's analysis of the density", "program": "our DFT code", "known_error": "In our tests on over 100 crystals, our DFT code's and VASP's mean charges of an element differed by 0.01 e in the median, and by about 0.3 e at most, in perchlorates, where our DFT code's match a calculation with all the electrons."}, "notes": ["Sites are numbered by element in the order of the structure's list, and are given only where an element's atoms differ by 0.05 e or more.", "A Bader charge is not an oxidation state: in a salt it's usually smaller, and in an alloy it also counts how the atoms share the space.", "Our own script averages the atoms' charges, and gives any maximum of the density on a bond between two like atoms of a non-metal or metalloid to those atoms.", "Electrons between the atoms, as in an electride, count as an atom's unless the density has a maximum there.", "The values leave out spin–orbit coupling."], "caution": "The crystal's structure or ground state is in some doubt; see the notes after the results.", "structure": {"cell": {"a": 6.548, "b": 16.069, "c": 6.55}, "sites": [["Y", "4c", 0, 0.0863, 0.25], ["Y", "4c", 0, 0.4146, 0.25], ["Y", "8d", 0.25, 0.25, 0], ["Sn", "4c", 0, 0.608, 0.25], ["Sb", "4c", 0, 0.8915, 0.25], ["N", "4c", 0, 0.2498, 0.25]], "relaxed_in": "r²SCAN+rVV10", "starting_structure": "a calculated one from the Alexandria database"}, "values": {"mean_charges_e": {"Y": 1.59, "Sn": -2.26, "Sb": -2.08, "N": -2.0}, "charges_of_unlike_sites_e": {"Y1": 1.6, "Y2": 1.61, "Y3": 1.56}, "mean_basin_volumes_Å3": {"Y": 17.1, "Sn": 44.8, "Sb": 43.8, "N": 15.3}}, "ground_state": {"method": "r²SCAN+rVV10", "program": "our DFT code", "energy_above_hull_meV_per_atom": 82, "magnetic_order": "ferromagnetic"}, "notes_on_the_results": {"notes": ["The remaining notes are on the crystal's structure and ground state.", "DFT often gives a metal weak moments that the real one lacks, so this one's may not be real."]}, "run_times": {"this_property": ["Our DFT code, r²SCAN+rVV10 single point with Bader charges (14 atoms, 270 k-points, spin-polarised): 38 s on 16 vCPUs (AMD EPYC)."]}}